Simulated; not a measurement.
{"formula": "CaNbO3", "space_group": "Pnma", "property": "Raman spectrum", "method": {"name": "harmonic modes at Γ, from force constants by perturbation theory in r²SCAN", "program": "The DFT code, with our own scripts for the modes and their symmetries", "known_error": "In our tests on 8 metals, half of 23 measured Raman lines were met within 2.1%, but three were 13 to 15% off."}, "notes": ["Only a few kinds of bond are examined in naming a mode's motion, so it may also stretch others.", "The lines' areas aren't calculated.", "The k-points can move a metal's low modes far: in our tests a denser mesh raised one by half in one metal, and made a large imaginary one real in another."], "caution": "Some of these results are doubtful; see the notes after them.", "structure": {"cell": {"a": 5.649, "b": 7.874, "c": 5.497}, "sites": [["Ca", "4c", 0.0514, 0.25, 0.4906], ["Nb", "4a", 0, 0, 0], ["O", "4c", 0.4748, 0.25, 0.5845], ["O", "8d", 0.2044, 0.5444, 0.7001]], "relaxed_in": "r²SCAN", "starting_structure": "a calculated one from the Materials Project"}, "values": {"lines_allowed_by_symmetry": 24, "strongest_line_cm-1": null, "strongest_line_percent_of_area": null, "strongest_line_efficiency_1e-9_per_cm_per_sr": null, "total_efficiency_1e-9_per_cm_per_sr": null, "lines": [{"frequency_cm-1": 132, "symmetry": "Ag", "kinetic_energy_and_motion": "O 61%, Ca 39%"}, {"frequency_cm-1": 159, "symmetry": "B2g", "kinetic_energy_and_motion": "Ca 97%"}, {"frequency_cm-1": 165, "symmetry": "Ag", "kinetic_energy_and_motion": "Ca 87%"}, {"frequency_cm-1": 165, "symmetry": "B3g", "kinetic_energy_and_motion": "Ca 92%"}, {"frequency_cm-1": 181, "symmetry": "B1g", "kinetic_energy_and_motion": "O 58%, Ca 42%"}, {"frequency_cm-1": 193, "symmetry": "B2g", "kinetic_energy_and_motion": "O 64%, Ca 36%"}, {"frequency_cm-1": 207, "symmetry": "B1g", "kinetic_energy_and_motion": "O 53%, Ca 47%"}, {"frequency_cm-1": 217, "symmetry": "B2g", "kinetic_energy_and_motion": "Ca 63%, O 37%"}, {"frequency_cm-1": 231, "symmetry": "Ag", "kinetic_energy_and_motion": "Ca 69%, O 31%"}, {"frequency_cm-1": 276, "symmetry": "Ag", "kinetic_energy_and_motion": "O 99%"}, {"frequency_cm-1": 307, "symmetry": "B3g", "kinetic_energy_and_motion": "O 92%"}, {"frequency_cm-1": 322, "symmetry": "B1g", "kinetic_energy_and_motion": "O 90%"}, {"frequency_cm-1": 328, "symmetry": "Ag", "kinetic_energy_and_motion": "O 96%"}, {"frequency_cm-1": 336, "symmetry": "B2g", "kinetic_energy_and_motion": "O 97%"}, {"frequency_cm-1": 421, "symmetry": "B2g", "kinetic_energy_and_motion": "O 99%"}, {"frequency_cm-1": 426, "symmetry": "Ag", "kinetic_energy_and_motion": "O 100%"}, {"frequency_cm-1": 428, "symmetry": "B3g", "kinetic_energy_and_motion": "O 100%"}, {"frequency_cm-1": 448, "symmetry": "B2g", "kinetic_energy_and_motion": "O 100%"}, {"frequency_cm-1": 539, "symmetry": "Ag", "kinetic_energy_and_motion": "O 100%; stretches Nb–O"}, {"frequency_cm-1": 563, "symmetry": "B1g", "kinetic_energy_and_motion": "O 100%; stretches Nb–O"}, {"frequency_cm-1": 608, "symmetry": "B3g", "kinetic_energy_and_motion": "O 100%; stretches Nb–O"}, {"frequency_cm-1": 610, "symmetry": "B1g", "kinetic_energy_and_motion": "O 100%; stretches Nb–O"}, {"frequency_cm-1": 622, "symmetry": "B2g", "kinetic_energy_and_motion": "O 100%; stretches Nb–O"}, {"frequency_cm-1": 683, "symmetry": "B3g", "kinetic_energy_and_motion": "O 100%; stretches Nb–O"}], "optical_modes_by_where_symmetry_allows_them": {"Raman": "7Ag + 5B1g + 7B2g + 5B3g", "infrared": "9B1u + 7B2u + 9B3u", "neither Raman nor infrared": "8Au"}}, "ground_state": {"method": "r²SCAN", "program": "dft", "energy_above_hull_meV_per_atom": 62, "magnetic_order": "none"}, "notes_on_the_results": {"notes": ["In r²SCAN the crystal has no gap, so any laser would be in resonance.", "A separate calculation of its harmonic spectrum, by frozen waves, found no imaginary mode at its own wavevectors."]}, "run_times": {"this_property": ["r²SCAN DFPT Γ-point phonons with their ground state (20 atoms, 350 k-points): 45 min on 16 vCPUs (AMD EPYC)."]}}